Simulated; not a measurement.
{"fragment": "SiCl3", "formula": "SiCl3", "face": "ScSi(010)", "about": "Part of a network of reactions for the thermal atomic layer deposition of ScSi on itself. The slab was cut from the crystal at rev-vdW-DF2's lattice (a = 3.975, b = 9.870, c = 3.658 Å), and is 7.6 Å thick, with its lowest 50% of atoms held and Sc and Si outermost. In rev-vdW-DF2 it had the lowest surface energy of 26 endings of 9 low-index faces that aren't polar, each in its smallest cell, at chemical potentials midway between those of the film's equilibria with its two neighbouring solids. In rev-vdW-DF2's tests of this slab with Cl, CO and an adatom, a finer k-mesh than the energies' moved an energy of adsorption by up to 0.01 eV (0.6%), a wider cell (where the site was the same) by 0.007 eV (0.3%), and more held layers by 0.02 eV (1.1%), where the percentages are of those energies' mean size. Its low work function can bring the program's warning of density in the vacuum, but 7.5 Å more vacuum moved the energies of HN(CH₃)₂, CH₃ and Br by at most 0.001 eV (0.1% of their binding).", "method": "Plane-wave PAW DFT. rev-vdW-DF2 made the structures and vibrations, from starts that learned potentials proposed, and r²SCAN+rVV10, optB88-vdW and RPBE are single points on those structures. optB88-vdW is close kin to rev-vdW-DF2, so their agreement shows little, and RPBE has no dispersion, so it binds large fragments too weakly. A star marks what is adsorbed. Each fragment is alone in its cell on a clean face, where a film that grows is crowded and rough. Energies are electronic, with no zero-point energy unless they say so. The slab is Sc32Si32, with its lowest 32 atoms held, in a cell of 1.16 nm² by 25 Å, with a dipole correction. Its k-mesh is 2×2 shifted for structures and 3×3 for energies, which are extrapolated from a Gaussian smearing of 0.2 eV. Each energy had a search for lower electronic states. rev-vdW-DF2's also tested for a magnet, and the other methods have spin only where it found one. Free molecules and solids were relaxed in rev-vdW-DF2 too, in cells and meshes of their own, and each method has one cutoff for them and the slab. Atoms count as bonded within 1.22 times the sum of their covalent radii plus 0.1 Å, and hollows of different stacking aren't told apart. Wavenumbers are with the slab held still, so by the reduced mass the stretch of a bond to one of its atoms is too low, by up to about half where that atom is much the lighter.", "search": "The learned potential PET-MAD relaxed 112 starts, which were made by docking it at random sites. It then tried 64 changes to the lowest. Another learned potential relaxed 144 more starts. DFT relaxed 5 of the proposed structures.", "known_errors": ["Against 9 binding energies of H, O and small molecules on Ru, Rh and Ir, derived from measurements, the mean absolute error was 0.33 eV (29% of the mean size) in rev-vdW-DF2, 0.49 (43%) in r²SCAN+rVV10, 0.33 (29%) in optB88-vdW and 0.29 (25%) in RPBE. In rev-vdW-DF2, all of them were too strong. RPBE's error is mostly that of NH₃ and two alkanes, which it binds too weakly or not at all. In rev-vdW-DF2, 7 differences between them of over 0.2 eV (0.61 on average) were 25% off, and 100% had the right sign. So rev-vdW-DF2 missed our pass mark (0.2 eV and 25%, with differences under 50% off and 85% right in sign). Trends between faces are barely tested. No measured case had a halogen, a precursor or a large ligand, or was on Mo or a compound.", "A random 75 early fragments were searched again, about three times as hard and from another seed. In rev-vdW-DF2 that found a state over 0.1 eV lower (3% of a mean formation energy) in 6 of them, by at most 0.8 eV. The larger ones among them had had about 50 to 65 starts on PET-MAD, where later ones have 112."], "first_starts_that_became_something_else_on_PET-MAD": {"3 Cl* + Si*": 42, "SiCl* + 2 Cl*": 7, "SiCl2* + Cl*": 3}, "formation_energy_eV": {"reaction": "3 HCl(g) + SiH4(g) → SiCl3* + 3.5 H2(g)", "rev-vdW-DF2": -4.71, "r²SCAN+rVV10": -4.73, "optB88-vdW": -4.9, "RPBE": -3.55, "range": "1.35 eV, 30% of their mean size (0.19 eV without RPBE)", "signs": "agree"}, "in_rev-vdW-DF2": {"bonded": "Si to 1 Sc; Cl to 1 Sc; Cl to 2 Sc", "bonds_to_the_slab_Å": {"Si2–Sc(s)": [2.7], "Cl3–Sc(s)": [2.6], "Cl4–Sc(s)": [2.71, 2.79]}, "own_bonds_Å": {"Cl1–Si2": 2.13, "Si2–Cl3": 2.29, "Si2–Cl4": 2.48}, "bader_charge_e": -1.12, "bader_charges_e": {"Cl1": -0.73, "Si2": 1.07, "Cl3": -0.73, "Cl4": -0.72}, "work_function_eV": {"clean": 2.93, "with_it": 3.99}, "d_band_centre_of_the_bonded_atoms_when_clean_eV": 1.38, "largest_move_of_a_slab_atom_Å": 0.18, "wavenumbers_cm-1": "43 56 64 77 119 131 136 164 189 220 292 441", "poses_and_their_eV_above_it_on_the_structures_mesh": [["Si to 1 Sc; Cl to 1 Sc; Cl to 2 Sc", 0.0], ["Cl to 2 Sc; Si to 1 Sc; Cl to 1 Sc", 0.0], ["Cl to 1 Sc; Si to 1 Sc; Cl to 2 Sc", 0.0], ["Cl to 2 Sc; Cl to 1 Sc (×2)", 0.27]], "structure_Å": "Cl1 0.00 0.00 4.21; Si2 -0.36 -0.57 2.19; Cl3 -1.35 -2.59 2.62; Cl4 -2.56 0.58 2.21; Sc(s) 1.29 -0.58 0.05; Sc(s) -1.16 -3.26 0.12; Sc(s) -1.64 2.00 0.10; Sc(s) -3.99 -0.54 0.10"}, "doubts": ["Some of these results are doubtful; see the notes after them."], "notes_on_the_results": {"doubts": ["In DFT 1 of its 5 starts didn't stay whole, and the lowest of those became SiCl2* + Cl*, so this minimum may be a high and short-lived one, whose energy is no guide to how strongly the face binds it."]}, "run_times": ["a search for a fragment's poses with the learned potential PET-MAD (68 atoms): 343 s on 16 vCPUs (Intel Xeon).", "relaxations with a learned potential, and not DFT (68 atoms): 13 s on one shared H100.", "rev-vdW-DF2 relaxation of a slab, 6 runs (64 to 68 atoms): 58 to 606 s each on 16 vCPUs (AMD EPYC, Intel Xeon).", "rev-vdW-DF2 single point on a slab, with a search for lower electronic states, 3 runs (64 to 68 atoms): 26 to 242 s each on 16 vCPUs (AMD EPYC, Intel Xeon).", "r²SCAN+rVV10 single point on a slab, with a search for lower electronic states, 2 runs (64 to 68 atoms): 99 to 296 s each on 16 vCPUs (AMD EPYC, Intel Xeon).", "optB88-vdW single point on a slab, with a search for lower electronic states, 2 runs (64 to 68 atoms): 34 to 84 s each on 16 vCPUs (AMD EPYC, Intel Xeon).", "RPBE single point on a slab, with a search for lower electronic states, 2 runs (64 to 68 atoms): 33 to 48 s each on 16 vCPUs (AMD EPYC, Intel Xeon).", "rev-vdW-DF2 force constants of an adsorbate by finite differences in the DFT code (68 atoms): 731 s on 16 vCPUs (Intel Xeon)."]}